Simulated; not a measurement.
{"film": "NiAl", "face": "NiAl(100)", "precursor": "Ni(acac)2", "co_reactants": ["AlH3(N(CH3)3)"], "abbreviations": {"Hacac": "acetylacetone (enol), C5H8O2", "acac": "acetylacetonate, C5H7O2"}, "about": "A calculated cycle of thermal atomic layer deposition (ALD), in growth on one face of the film itself, so it says nothing of nucleation on another material. Its values are calculated, and use a measurement only where they say so. The precursor and the process may never have been tried, and volatility wasn't calculated. * marks an adsorbed species, (g) a gas and (s) a solid. Formulas show which atoms are joined, and no multiple bonds.", "caveat": "In rev-vdW-DF2's tests of this slab with Cl, CO and an adatom, a finer k-mesh than the energies' moved an energy of adsorption by up to 0.02 eV (1.4%), a wider cell (where the site was the same) by 0.007 eV (0.4%), and more held layers by 0.03 eV (1.9%), where the percentages are of those energies' mean size.", "series": ["Thermal ALD on NiAl(100) with AlH3(N(CH3)3), in which the metal's precursor changes", "Thermal ALD on NiAl(100) from Ni(acac)2, in which the co-reactant changes", "Thermal ALD from Ni(acac)2 and AlH3(N(CH3)3), in which the film or its face changes"], "conditions": "Ni(acac)2 at 10 Pa for 2 s, then AlH3(N(CH3)3) at 100 Pa for 10 s, each followed by 5 s in vacuum.", "method": {"slab": "The slab was cut from the crystal at rev-vdW-DF2's lattice (a = 2.881 Å), and is 8.6 Å thick, with its lowest 57% of atoms held and Al outermost. In rev-vdW-DF2 its surface energy is 26% above that of the lowest face that was tried, (110), at chemical potentials midway between those of the film's equilibria with its two neighbouring solids.", "dft": "Plane-wave PAW DFT in our DFT code. Each adsorbed fragment and each step was calculated alone on a slab about 11 to 14 Å wide. Learned potentials proposed poses and paths, and rev-vdW-DF2 gave the structures and the adsorbates' harmonic vibrations. r²SCAN+rVV10, optB88-vdW and RPBE are single points on those. optB88-vdW is close kin to rev-vdW-DF2, so their agreement shows little. RPBE has no dispersion, and can leave a molecule unbound on those structures, which acts as a false barrier to its landing, so its kinetics means little for bulky precursors.", "network": "The steps were listed by rule: the loss of each ligand, the scissions of small fragments, chosen transfers of H and of ligands, and the ways to volatile products. A step outside that list may be faster. A metal complex or silane that any of our cycles doses is taken only in the pose in which it lands, even where a step makes it on the face. Some have a form that is lower by 0.2 to about 2 eV, so such a step can be far too slow. A larger ligand breaks down only by the one or two routes that a rough search with the learned potential PET-MAD found easiest, and takes H in one order. That choice matters: for one Ru precursor, adding other cycles' carbon fragments cut the growth 7 to 600 times, and the precursor's own deposition thousands of times. The co-reactant by itself runs on all this cycle's steps, which depend on the precursor's ligands, so its own deposit, and whether growth counts as self-limited, can differ greatly between cycles on one face.", "rates": "Harmonic transition-state theory, on the adsorbates' own modes less a saddle's lowest, with those under 50 cm⁻¹ raised to that, and ideal gases with their full entropy. There's no tunnelling, and equivalent paths count once. Diffusion and a molecule's landing in its adsorbed state are assumed to have no barrier. An atom joins or leaves a solid, with no barrier, as a bare adatom. On a flat face a lone one usually lies well above the solid, so the last ligand may leave more easily at a real step or island. A metal atom can also do so with one of the face's O, as at a kink, and in a further run with one halogen. Either can give etching, which may or may not be real. Where DFT's layers of a compound film's own elements, or of Al or Zn, gather into islands, atoms also pass straight between those and the solids, which can speed etching as well as growth, though a step's values are a lone adatom's. Other atoms first have to leave theirs.", "simulation": "Our own mean-field rate equations, with 15 sites a nm² and nothing fitted to measurements, ran from the clean face for up to 100 cycles. Residues can go on building up for thousands, so even a growth that isn't marked as still changing may later fall, or stop. By-products never return, one with a metal, Si or B but no C or H leaves no faster than its vapour pressure in that functional allows (where it isn't also a reactant, and the calculated solids and 100 Pa of O2 can make it up; RPBE's is often many powers of ten above the others', and can give false etching), and the face keeps its structure. In a cycle, residues stay on top and block the face, and a solid that their chemical potentials favour is only noted. The precursor was also run by itself, on the steps that all its cycles on this face share, and once more with its metal's carbides, nitrides, oxides and phosphides free to grow and one atomic layer of the film within reach. Any carbon of its own can also become graphite, with no barrier, in a third such run, and in no other. In those three its own O, and its N except on a nitride, are crowded as its other fragments are. No other solid has a surface of its own, so the model can miss the growth of an oxide that ends a real window. The cycles ended sooner only where they repeated exactly, or were very slow to integrate. Any others are marked as still changing if their deposit varied by over 5% plus 0.005 atoms a nm² in the last 30, unless they swing. A swing's mean can depend on the time steps. The metal and each calculated compound of the film's two elements can grow, with no barrier to nucleation or to mixing, though a bare metal atom reaches a compound only through its pure solid, and one atomic layer of the earlier film can react in each cycle, or in the whole of a reactant's run by itself. Many windows rest on that depth. Bare foreign adatoms that are under 1e-20 a site name no solid, unless the face also holds islands of them, or bare carbon chains.", "crowding": "A fragment's binding weakens as in DFT's layers of it, or of one with the same two or more atoms other than H, and steeply beyond the densest, which a small cell can make too sharp for a large ligand. Any other, and NH3, is raised by the layer's spreading pressure times its van der Waals footprint, and if it's volatile by at most its binding. Any attraction in DFT's layers is left out, unless single atoms gather into islands. A gas with a calculated vapour pressure counts as volatile above 1e-4 Pa, a sharp switch that can itself start or stop the growth. Only this cycle's own layers lend their curves, so another cycle on this face may crowd the same fragment differently. A molecule that may lie on top of the layer takes almost no room, so one that evaporates slowly can pile up past a layer. A metal complex's saddle is raised as its reactants are, and any other by the mean of its two sides. There are no hydrogen bonds between unlike species, so NH3 and H2O are hindered too much. In 5678 of our rev-vdW-DF2 calculations of a fragment or a saddle in a layer of another, made after this rule was chosen, the mean rise was 0.52 eV, and 0.80 eV by this rule, whose mean error was 0.50 eV (77% of the rises' mean size). 40% of those layers were of O, CO, Cl or F, and 75% on pure metals. A full layer can jam, since a step's products need their whole size in it, which can give a false lack of growth. Growth can be very sensitive to those sizes: making one residue 7% smaller cut one cycle's a hundredfold, and giving fragments that differ only in H their own sizes, in place of one, moved some onsets by over 200 K, in several functionals alike. The model also assumes that H crowds only H, that bare metal atoms crowd only each other, that a co-reactant's own O, N, halogen, Si, B, Al or Zn species crowd only each other (but for O beside a halide or oxide precursor), and that all the rest crowd each other. In DFT's layers those groups do crowd each other. The assumption stands in for a real layer's defects and for reactions on top of it, so the groups' amounts can add up to more than a real face holds. One further run has a single group. Where a layer was calculated in two cells, and its lone fragment binds more strongly in the wider one than in the narrower, that gain is left out, as is any smaller repulsion. Once off its Al, the alane's amine is crowded with the precursor's residues, on its own layer's curve, but is raised by at most its binding."}, "checks_against_measurements": ["This model missed our pass mark against published processes (70% of each outcome right, and temperatures within 50 K, better than guessing their median and 75% in order). So did an earlier version, whose cases guided its changes. It ran at its own doses, on flat faces, and is fitted to no case, but wasn't built blind to any. Growth counted, self-limited or not, at any temperature that the paper tried, unless one foreign solid stayed favoured. The figures are rev-vdW-DF2's. Its new cases are too few for a pass. Of 6 processes that grew the metal, it grew it in 3, but all of those are just old cases with one more dose. In 6 that grew an oxide or a nitride, it grew no metal, but nothing else either. For 7 precursors, its temperatures of decomposition were a mean 219 K from the published ones (42% of the absolute temperature; +162 K with its sign), or 120 K (23%; +40 K) if their carbon can become graphite, against 85 K for guessing their median. Many of the published ones are only upper bounds, and one is disputed. On the old cases, which are no test of the changes, it grew the metal in 19 of the 24 that did (RPBE in 4, and rev-vdW-DF2 in 2 if every adsorbate crowds every other), and wrongly in 3 of the 11 that didn't. It was off by 78 K (16%; +58 K) in 18 lowest reported temperatures of growth, against 47 K for guessing, and by 267 K (50%; +255 K) in 8 of decomposition, or 126 K (24%; +37 K) with graphite, against 86 K. Temperatures outside 50 to 650 °C count as those ends, and without graphite 9 of the 15 precursors didn't decompose below 650 °C. Most of the processes that grew the metal burn the ligands of Ru, Rh or Ir, and none confirms the model's growth from a chloride, or of a silicide or an aluminide.", "The model also missed our pass mark on published processes for Co, Cu, Ni, Pt, W and four nitrides, with no silicide or aluminide among them. They were listed beforehand, but the model was then changed after runs on closely related cycles, and a few weren't calculated. In rev-vdW-DF2 it grew the metal in 13 of 15 that did (7 if every adsorbate crowds every other, and 4 in RPBE), though two of those were only a Cu precursor's own decomposition. The count stayed at 13 until more of nitrogen's steps were added, which made it 14, but that came after these results had been seen, so the gain is no test. It grew the metal in just 2 of 12 more that had been set aside as poorer tests. It grew a conducting nitride in 2 of 10 that did, and only from 450 °C. Of 28 that gave an oxide, another nitride or nothing, it wrongly grew the conductor in 11 (4 with that crowding), and nothing in 14. With O₂ or O₃ as the only co-reactant, all 12 processes of Co, Cu, Ni and W really gave oxides, but it gave the metal in 7. It was off by a mean 122 K (23% of the absolute temperature; +89 K with its sign) in 11 lowest reported temperatures of growth, most of all on the nitrides, against 79 K for guessing their median. In 11 temperatures of decomposition, many only bounds and none on Cu or Ni, it was off by 264 K (51%; +264 K), or 135 K (26%; +84 K) with graphite, against 66 K. Those figures count as 650 °C the 2 that didn't grow below that, and the 7 that didn't decompose (1 with graphite).", "Against the tabulated enthalpies of 26 whole reactions of 12 precursors (halides, carbonyls and RuO₄), for each molecule of precursor, the mean absolute error was 1.57 eV (47% of the mean size) in rev-vdW-DF2, 1.59 (47%) in r²SCAN+rVV10, 1.94 (57%) in optB88-vdW and 1.76 (52%) in RPBE. Every one was too far uphill in every method, so the methods' spread doesn't show this error. VASP repeated three of them in all but RPBE, and was a further 0.05 to 0.36 eV uphill (2% to 13% of the error). In rev-vdW-DF2, 93 differences between them of over 0.3 eV (5.1 on average) were 15% off, and 95% had the right sign. So rev-vdW-DF2 missed our pass mark (0.5 eV and 15%). For 3 that burn two precursors' ligands, the mean absolute error was 5.53 eV (8.9% of the mean size) in rev-vdW-DF2, 4.46 (7.1%) in r²SCAN+rVV10, 5.67 (9.1%) in optB88-vdW and 4.88 (7.8%) in RPBE. So rev-vdW-DF2 missed our pass mark (the same).", "Against 15 barriers of small molecules on Ru, Rh, Ir and NiAl, derived from measurements (three are those of functionals that match molecular beams, one of them RPBE), the mean absolute error was 0.41 eV (46% of the mean size) in rev-vdW-DF2, 0.50 (55%) in r²SCAN+rVV10, 0.35 (39%) in optB88-vdW and 0.16 (18%) in RPBE. On average rev-vdW-DF2 put the 7 from the gas 0.56 eV (77%) too low, the 5 splittings on the surface 0.29 eV (31%) too low and the 3 recombinations 0.28 eV (22%) too high. In rev-vdW-DF2, 29 differences between them of over 0.2 eV (0.87 on average) were 58% off, and 86% had the right sign. So rev-vdW-DF2 missed our pass mark (0.2 eV and 25%, with differences under 50% off and 85% right in sign). RPBE met it. Trends between faces are barely tested. No measured case had a halogen, a precursor or a large ligand, or was on Mo or a silicide.", "Against 9 binding energies of H, O and small molecules on Ru, Rh and Ir, derived from measurements, the mean absolute error was 0.33 eV (29% of the mean size) in rev-vdW-DF2, 0.49 (43%) in r²SCAN+rVV10, 0.33 (29%) in optB88-vdW and 0.29 (25%) in RPBE. In rev-vdW-DF2, all of them were too strong. RPBE's error is mostly that of NH₃ and two alkanes, which it binds too weakly or not at all. In rev-vdW-DF2, 7 differences between them of over 0.2 eV (0.61 on average) were 25% off, and 100% had the right sign. So rev-vdW-DF2 missed our pass mark (0.2 eV and 25%, with differences under 50% off and 85% right in sign). Trends between faces are barely tested. No measured case had a halogen, a precursor or a large ligand, or was on Mo or a compound."], "this_network": {"fragments": 100, "steps": {"with a saddle": 143, "with no saddle on their lowest proposed path": 2, "with an estimated top": 6}, "layers": 20}, "how_steps_are_given": "Each functional's list is the reaction energy and the barrier (electronic, in eV), and log10 of the rate constant per second at 200, 300 and 400 °C. All are for the bare face, and count from reactants that lie apart, so crowding changes them. A rate is the constant times each reactant's coverage, and a landing's is for one site at its dose's pressure. The bonds and the prefactor are rev-vdW-DF2's, and the prefactor goes with the electronic barrier at 300 °C. The lists of fastest steps rank only scissions, chosen transfers and desorption, and not additions or most other reverse steps, which may be faster.", "cycle": {"simulation": "rev-vdW-DF2's at 175 °C", "outcome": "the cycles deposit an excess of the co-reactant's metal, off the film's composition, with solid Al2O3 favoured; the co-reactant by itself, from the clean face, goes on depositing its own metal", "its last cycle's balance for each Ni atom, to two figures, without traces but with side reactions, which an endless supply of gas can make huge": "Ni(acac)2(g) + 150000 AlH3(N(CH3)3)(g) → 0.031 Ni2Al3(s) + 0.92 NiAl3(s) + 150000 Al(s) + 2 AlH2(acac)(g) + 150000 N(CH3)3(g) + 230000 H2(g)", "doubt": "For its gases to leave at 175 °C, the model's crowding has to weaken their binding: AlH2(acac)'s by at least 1.8 eV. On a real face they may stay, or react in another way.", "route": "One closed route along that cycle's net flows, for one unit of NiAl3. Others run beside it, so its net reaction needn't be the balance.", "net": {"reaction": "Ni(acac)2(g) + 5 AlH3(N(CH3)3)(g) → NiAl3(s) + 2 AlH2(acac)(g) + 5 N(CH3)3(g) + 11/2 H2(g)", "electronic energy, and free energy at 200, 300 and 400 °C with each gas at 1 bar, in eV": {"rev-vdW-DF2": [-4.25, -8.47, -9.27, -10.08], "r²SCAN+rVV10": [-4.03, -8.24, -9.05, -9.86], "optB88-vdW": [-3.6, -7.81, -8.62, -9.43], "RPBE": [-5.11, -9.32, -10.12, -10.94]}, "agreement": "The functionals agree on the sign at 300 °C, where they differ by up to 1.50 eV, or 16% of its mean size.", "by_other_methods": {"about": "Enthalpy at 298 K, partly from measurement. The gases and the solid's free atoms are in each method, in Gaussians, with rev-vdW-DF2's vibrations. The atoms condense by their elements' measured enthalpies of sublimation (CRC Handbook, 2000), and a compound forms from its elements in rev-vdW-DF2. It has no spin–orbit coupling, whose lowering of a heavy atom would put deposition further downhill. No rate or simulation uses it. Against the tabulated enthalpies of 12 reductions of gaseous halides and oxides by H₂, the mean absolute error was 0.46 eV (20% of the mean size) in ωB97M-V, 0.55 (23%) in ωB97M(2) and 0.35 (15%) in CCSD(T). So ωB97M-V missed our pass mark (0.5 eV and 15%). On the 26 reactions by which the slabs' methods were checked, the mean absolute error was 0.72 eV (21% of the mean size) in ωB97M-V, 0.85 (25%) in ωB97M(2) and 0.32 (9.4%) in CCSD(T). On the 3 that burn ligands, the mean absolute error was 1.68 eV (2.7% of the mean size) in ωB97M-V, 1.68 (2.7%) in ωB97M(2) and 0.32 (2.1%) in CCSD(T) (on the 1 that gave a value). No scored case had Rh or Ir. The double hybrid ωB97M(2) can break down on Ni and Co complexes: it gives 4.0 eV for Ni(CO)4 → Ni + 4 CO, over twice CCSD(T)'s 1.9. No scored case had Co.", "enthalpy_at_25_°C_eV": {"CCSD(T)": -3.76, "ωB97M-V": -4.07, "ωB97M(2)": -3.3}}}, "doses": [{"dose": "Ni(acac)2", "sum": "Ni(acac)2(g) + 2 AlH* + 3 Al* → NiAl3(s) + 2 AlH(acac)*", "steps": [{"step": "Ni(acac)2(g) → Ni(acac)2*", "rev-vdW-DF2": [-6.69, 0.0, 3.7, 3.7, 3.6], "r²SCAN+rVV10": [-7.03, 0.0, 3.7, 3.7, 3.6], "optB88-vdW": [-6.88, 0.0, 3.7, 3.7, 3.6], "RPBE": [-3.77, 0.0, 3.7, 3.7, 3.6]}, {"step": "Ni(acac)2* → Ni(acac)* + acac*", "rev-vdW-DF2": [-0.8, 0.35, 9.2, 9.9, 10.3], "r²SCAN+rVV10": [-0.6, 0.47, 8.0, 8.8, 9.4], "optB88-vdW": [-0.92, 0.34, 9.4, 10.0, 10.4], "RPBE": [-0.91, 0.35, 9.2, 9.8, 10.3], "bonds_at_the_saddle": "Ni–O 2.77 Å", "log10_prefactor": 12.9}, {"step": "Ni(acac)* → Ni* + acac*", "rev-vdW-DF2": [-0.41, 0.23, 10.3, 10.7, 11.0], "r²SCAN+rVV10": [-0.22, 0.27, 9.9, 10.4, 10.7], "optB88-vdW": [-0.51, 0.23, 10.2, 10.7, 11.0], "RPBE": [-0.31, 0.22, 10.4, 10.8, 11.1], "bonds_at_the_saddle": "Ni–O 2.24 Å", "log10_prefactor": 12.7}, {"step": "AlH* → Al* + H*", "times": "2", "rev-vdW-DF2": [-0.28, 0.42, 8.7, 9.4, 10.0], "r²SCAN+rVV10": [-0.34, 0.47, 8.2, 9.1, 9.7], "optB88-vdW": [-0.27, 0.46, 8.3, 9.1, 9.7], "RPBE": [-0.15, 0.58, 7.0, 8.1, 8.8], "bonds_at_the_saddle": "Al–H 2.79 Å", "log10_prefactor": 13.2}, {"step": "Al* + acac* → Al(acac)*", "times": "2", "note": "Its top is the highest of several saddles.", "rev-vdW-DF2": [0.66, 1.05, 2.2, 4.2, 5.7], "r²SCAN+rVV10": [0.66, 1.21, 0.5, 2.8, 4.5], "optB88-vdW": [0.73, 1.06, 2.1, 4.2, 5.6], "RPBE": [0.7, 1.08, 1.9, 4.0, 5.5], "bonds_at_the_saddle": "Al–O 1.88 Å", "log10_prefactor": 13.5}, {"step": "Al(acac)* + H* → AlH(acac)*", "times": "2", "rev-vdW-DF2": [-0.25, 0.33, 9.8, 10.4, 10.8], "r²SCAN+rVV10": [-0.31, 0.39, 9.2, 9.9, 10.3], "optB88-vdW": [-0.29, 0.32, 9.9, 10.5, 10.9], "RPBE": [-0.3, 0.39, 9.2, 9.9, 10.4], "bonds_at_the_saddle": "Al–H 3.50 Å", "log10_prefactor": 13.3}, {"step": "Ni* → Ni(s)", "reaction_energy_eV": {"rev-vdW-DF2": 0.21, "r²SCAN+rVV10": -0.05, "optB88-vdW": 0.28, "RPBE": 0.38}}, {"step": "1/3 Ni(s) + Al* → 1/3 NiAl3(s)", "times": "3", "reaction_energy_eV": {"rev-vdW-DF2": -0.03, "r²SCAN+rVV10": -0.04, "optB88-vdW": 0.03, "RPBE": -0.04}}]}, {"dose": "AlH3(N(CH3)3)", "sum": "5 AlH3(N(CH3)3)(g) + 2 AlH(acac)* → 2 AlH2(acac)(g) + 2 AlH* + 3 Al* + 5 N(CH3)3(g) + 11/2 H2(g)", "steps": [{"step": "AlH3(N(CH3)3)(g) → AlH3(N(CH3)3)*", "times": "5", "rev-vdW-DF2": [-2.79, 0.0, 4.9, 4.9, 4.9], "r²SCAN+rVV10": [-3.17, 0.0, 4.9, 4.9, 4.9], "optB88-vdW": [-2.75, 0.0, 4.9, 4.9, 4.9], "RPBE": [-1.94, 0.0, 4.9, 4.9, 4.9]}, {"step": "AlH3(N(CH3)3)* → AlH2(N(CH3)3)* + H*", "times": "3", "rev-vdW-DF2": [0.07, 0.52, 8.4, 9.3, 9.9], "r²SCAN+rVV10": [0.14, 0.6, 7.5, 8.5, 9.3], "optB88-vdW": [0.06, 0.53, 8.3, 9.2, 9.8], "RPBE": [0.02, 0.51, 8.5, 9.4, 10.0], "bonds_at_the_saddle": "Al–H 2.87 Å", "log10_prefactor": 13.8}, {"step": "AlH3(N(CH3)3)* → AlH3* + N(CH3)3*", "times": "2", "rev-vdW-DF2": [0.12, 1.04, 3.9, 5.7, 7.0], "r²SCAN+rVV10": [0.23, 1.27, 1.5, 3.7, 5.3], "optB88-vdW": [0.12, 1.02, 4.1, 5.9, 7.1], "RPBE": [0.3, 0.79, 6.5, 7.9, 8.8], "bonds_at_the_saddle": "Al–N 3.63 Å", "log10_prefactor": 14.9}, {"step": "AlH2(N(CH3)3)* → AlH(N(CH3)3)* + H*", "times": "3", "rev-vdW-DF2": [-0.18, 0.32, 10.2, 10.8, 11.1], "r²SCAN+rVV10": [-0.18, 0.4, 9.4, 10.1, 10.6], "optB88-vdW": [-0.2, 0.32, 10.2, 10.8, 11.2], "RPBE": [-0.25, 0.28, 10.6, 11.1, 11.4], "bonds_at_the_saddle": "Al–H 2.92 Å", "log10_prefactor": 13.6}, {"step": "AlH(N(CH3)3)* → Al(N(CH3)3)* + H*", "times": "3", "rev-vdW-DF2": [-0.36, 0.3, 10.3, 10.9, 11.2], "r²SCAN+rVV10": [-0.34, 0.39, 9.3, 10.0, 10.5], "optB88-vdW": [-0.4, 0.29, 10.4, 10.9, 11.3], "RPBE": [-0.45, 0.29, 10.4, 10.9, 11.3], "bonds_at_the_saddle": "Al–H 2.83 Å", "log10_prefactor": 13.5}, {"step": "Al(N(CH3)3)* → Al* + N(CH3)3*", "times": "3", "rev-vdW-DF2": [0.01, 0.87, 4.8, 6.4, 7.4], "r²SCAN+rVV10": [0.06, 1.04, 3.1, 4.9, 6.2], "optB88-vdW": [0.0, 0.84, 5.1, 6.6, 7.7], "RPBE": [0.32, 0.8, 5.6, 7.0, 8.0], "bonds_at_the_saddle": "Al–N 3.44 Å", "log10_prefactor": 14.0}, {"step": "N(CH3)3* → N(CH3)3(g)", "times": "5", "rev-vdW-DF2": [1.19, 1.19, 5.3, 7.2, 8.6], "r²SCAN+rVV10": [1.28, 1.28, 4.3, 6.4, 7.9], "optB88-vdW": [1.25, 1.25, 4.6, 6.7, 8.2], "RPBE": [0.35, 0.35, 13.0, 13.1, 13.1], "log10_prefactor": 17.7}, {"step": "AlH3* → AlH2* + H*", "times": "2", "rev-vdW-DF2": [-0.01, 0.4, 9.6, 10.3, 10.8], "r²SCAN+rVV10": [0.04, 0.5, 8.5, 9.4, 10.1], "optB88-vdW": [-0.06, 0.4, 9.6, 10.3, 10.8], "RPBE": [-0.16, 0.39, 9.7, 10.4, 10.9], "bonds_at_the_saddle": "Al–H 2.92 Å", "log10_prefactor": 13.8}, {"step": "AlH2* → AlH* + H*", "times": "2", "rev-vdW-DF2": [-0.29, 0.29, 9.9, 10.4, 10.7], "r²SCAN+rVV10": [-0.25, 0.37, 9.1, 9.7, 10.2], "optB88-vdW": [-0.33, 0.31, 9.7, 10.2, 10.6], "RPBE": [-0.35, 0.41, 8.6, 9.3, 9.8], "bonds_at_the_saddle": "Al–H 2.90 Å", "log10_prefactor": 13.0}, {"step": "AlH(acac)* + H* → AlH2(acac)*", "times": "2", "rev-vdW-DF2": [-0.02, 0.31, 10.0, 10.5, 10.9], "r²SCAN+rVV10": [-0.05, 0.33, 9.7, 10.3, 10.7], "optB88-vdW": [0.01, 0.32, 9.8, 10.4, 10.8], "RPBE": [0.01, 0.33, 9.7, 10.3, 10.7], "bonds_at_the_saddle": "Al–H 3.55 Å", "log10_prefactor": 13.2}, {"step": "AlH2(acac)* → AlH2(acac)(g)", "times": "2", "rev-vdW-DF2": [3.68, 3.68, -19.0, -12.2, -7.5], "r²SCAN+rVV10": [4.03, 4.03, -22.7, -15.3, -10.1], "optB88-vdW": [3.78, 3.78, -20.1, -13.1, -8.2], "RPBE": [1.98, 1.98, -1.0, 2.7, 5.2], "log10_prefactor": 20.1}, {"step": "2 H* → H2*", "times": "11/2", "rev-vdW-DF2": [1.0, 1.2, 0.7, 2.9, 4.5], "r²SCAN+rVV10": [1.13, 1.35, -0.9, 1.6, 3.4], "optB88-vdW": [1.07, 1.28, -0.2, 2.2, 3.9], "RPBE": [0.84, 1.16, 1.1, 3.3, 4.8], "bonds_at_the_saddle": "H–H 0.83 Å", "log10_prefactor": 13.5}, {"step": "H2* → H2(g)", "times": "11/2", "rev-vdW-DF2": [0.04, 0.04, 11.3, 11.2, 11.1], "r²SCAN+rVV10": [0.03, 0.03, 11.4, 11.3, 11.2], "optB88-vdW": [0.05, 0.05, 11.2, 11.1, 11.0], "RPBE": [0.0, 0.0, 11.7, 11.5, 11.4], "log10_prefactor": 11.5}]}]}, "competing_reactions": {"fastest_steps_of_each_reactant_and_ligand": {"Ni(acac)2*": [{"step": "Ni(acac)2* → Ni(acac)* + acac*", "values": "as above"}, {"step": "Ni(acac)2* → Ni(CH3C(O)CHC(CH2)O)(acac)* + H*", "rev-vdW-DF2": [-0.5, 0.84, 5.4, 6.7, 7.6], "r²SCAN+rVV10": [-0.54, 0.96, 4.1, 5.6, 6.7], "optB88-vdW": [-0.58, 0.81, 5.7, 6.9, 7.7], "RPBE": [-0.48, 0.92, 4.6, 6.0, 7.0], "bonds_at_the_saddle": "C–H 1.67 Å", "log10_prefactor": 14.0}, {"step": "Ni(acac)2* + H* → Ni(acac)* + Hacac*", "note": "Its top isn't a converged saddle, but is held where a learned potential's was.", "rev-vdW-DF2": [0.01, -14.9, -9.9, -6.5], "r²SCAN+rVV10": [0.09, 2.7, -15.6, -10.5, -7.0], "optB88-vdW": [0.08, 2.75, -16.1, -11.0, -7.3], "RPBE": [-0.29, 2.56, -14.1, -9.2, -5.9], "log10_prefactor": 13.2}, {"step": "Ni(acac)2* → Ni(acac)2(g)", "rev-vdW-DF2": [6.69, 6.69, -50.5, -37.9, -29.1], "r²SCAN+rVV10": [7.03, 7.03, -54.1, -40.9, -31.6], "optB88-vdW": [6.88, 6.88, -52.5, -39.6, -30.5], "RPBE": [3.77, 3.77, -19.4, -12.2, -7.3], "log10_prefactor": 20.9}], "AlH3(N(CH3)3)*": [{"step": "AlH3(N(CH3)3)* → AlH2(N(CH3)3)* + H*", "values": "as above"}, {"step": "AlH3(N(CH3)3)* → AlH3* + N(CH3)3*", "values": "as above"}, {"step": "AlH3(N(CH3)3)* → AlH3(N(CH3)3)(g)", "rev-vdW-DF2": [2.79, 2.79, -11.0, -6.0, -2.5], "r²SCAN+rVV10": [3.17, 3.17, -15.0, -9.3, -5.3], "optB88-vdW": [2.75, 2.75, -10.6, -5.7, -2.2], "RPBE": [1.94, 1.94, -1.9, 1.5, 3.9], "log10_prefactor": 18.6}], "acac*": [{"step": "acac* → CH3CCHC(CH3)O* + O*", "rev-vdW-DF2": [-0.98, 0.25, 10.6, 11.0, 11.4], "r²SCAN+rVV10": [-1.04, 0.26, 10.5, 11.0, 11.3], "optB88-vdW": [-1.03, 0.19, 11.3, 11.6, 11.8], "RPBE": [-1.25, 0.22, 10.9, 11.3, 11.6], "bonds_at_the_saddle": "C–O 2.06 Å", "log10_prefactor": 13.3}, {"step": "acac* → CH3C(CH)O* + CH3CO*", "rev-vdW-DF2": [-0.49, 0.42, 9.3, 10.2, 10.8], "r²SCAN+rVV10": [-0.61, 0.32, 10.4, 11.1, 11.5], "optB88-vdW": [-0.53, 0.43, 9.3, 10.1, 10.7], "RPBE": [-0.87, 0.11, 12.7, 12.9, 13.1], "bonds_at_the_saddle": "C–C 2.23 Å", "log10_prefactor": 13.9}, {"step": "acac* → CH3C(O)CHC(CH2)O* + H*", "rev-vdW-DF2": [-0.83, 0.74, 6.4, 7.5, 8.4], "r²SCAN+rVV10": [-0.97, 0.8, 5.8, 7.1, 8.0], "optB88-vdW": [-0.81, 0.78, 6.0, 7.2, 8.1], "RPBE": [-0.76, 0.73, 6.5, 7.6, 8.4], "bonds_at_the_saddle": "C–H 1.58 Å", "log10_prefactor": 14.1}], "N(CH3)3*": [{"step": "N(CH3)3* → N(CH3)3(g)", "values": "as above"}, {"step": "N(CH3)3* → CH3N(CH2)CH3* + H*", "rev-vdW-DF2": [-0.71, 1.11, 2.6, 4.4, 5.6], "r²SCAN+rVV10": [-0.79, 1.12, 2.5, 4.3, 5.5], "optB88-vdW": [-0.77, 1.17, 2.0, 3.8, 5.1], "RPBE": [-0.56, 1.29, 0.7, 2.8, 4.2], "bonds_at_the_saddle": "C–H 1.49 Å", "log10_prefactor": 14.1}]}, "the_precursor_alone": {"about": "One dose and purge of the precursor on the clean face at 400 °C, in rev-vdW-DF2's simulation.", "gases_given_off_less_taken_up_per_nm2": {"H2(g)": 4.8, "Ni(acac)2(g)": -2.6, "CH3CCH(g)": 1.7, "CH3CHO(g)": 1.0, "C2H2(g)": 0.71, "CH2CCHCCH(g)": 0.49}, "left_on_each_nm2": {"O*": 6.8, "Ni*": 3.9, "CHCCHCC*": 1.7, "Al(acac)*": 1.3}, "doubt": "For its gases to leave at 400 °C, the model's crowding has to weaken their binding: CH2CCHCCH's by at least 1.7 eV. On a real face they may stay, or react in another way.", "one_of_its_routes": "2 NiAl(s) + Ni(acac)2(g) → 2 Al(acac)* + 3 Ni*", "steps": [{"step": "Ni(acac)2(g) → Ni(acac)2*", "values": "as above"}, {"step": "Ni(acac)2* → Ni(acac)* + acac*", "values": "as above"}, {"step": "Ni(acac)* → Ni* + acac*", "values": "as above"}, {"step": "Al* + acac* → Al(acac)*", "times": "2", "values": "as above"}, {"step": "1/4 Ni3Al4(s) → 3/4 Ni(s) + Al*", "times": "8/3", "reaction_energy_eV": {"rev-vdW-DF2": 0.59, "r²SCAN+rVV10": 0.63, "optB88-vdW": 0.53, "RPBE": 0.58}}, {"step": "Ni(s) → Ni*", "times": "2", "reaction_energy_eV": {"rev-vdW-DF2": -0.21, "r²SCAN+rVV10": 0.05, "optB88-vdW": -0.28, "RPBE": -0.38}}, {"step": "3 NiAl(s) + Al* → Ni3Al4(s)", "times": "2/3", "reaction_energy_eV": {"rev-vdW-DF2": 0.03, "r²SCAN+rVV10": 0.0, "optB88-vdW": 0.02, "RPBE": 0.04}}]}, "by_thermodynamics": {"about": "Each reactant's most favourable overall reaction by itself or with the film, whatever its rate, among the calculated solids and this network's gases, by rev-vdW-DF2's free energy at 300 °C.", "Ni(acac)2": {"reaction": "49/6 NiAl(s) + Ni(acac)2(g) → 11/6 Ni5Al3(s) + 4/3 Al2O3(s) + 13/2 C(s) + 7/2 CH4(g)", "electronic energy, and free energy at 200, 300 and 400 °C with each gas at 1 bar, in eV": {"rev-vdW-DF2": [-14.04, -14.95, -15.09, -15.22], "r²SCAN+rVV10": [-14.56, -15.47, -15.61, -15.74], "optB88-vdW": [-14.87, -15.79, -15.92, -16.05], "RPBE": [-11.12, -12.04, -12.17, -12.3]}, "agreement": "The functionals agree on the sign at 300 °C, where they differ by up to 3.75 eV, or 26% of its mean size."}, "AlH3(N(CH3)3)": {"reaction": "AlH3(N(CH3)3)(g) → AlN(s) + 3 CH4(g)", "electronic energy, and free energy at 200, 300 and 400 °C with each gas at 1 bar, in eV": {"rev-vdW-DF2": [-4.87, -5.97, -6.21, -6.44], "r²SCAN+rVV10": [-5.29, -6.39, -6.63, -6.86], "optB88-vdW": [-4.94, -6.04, -6.27, -6.5], "RPBE": [-4.98, -6.09, -6.32, -6.55]}, "agreement": "The functionals agree on the sign at 300 °C, where they differ by up to 0.42 eV, or 7% of its mean size."}}, "decomposition_in_the_gas": {"method": "Single points in Gaussian bases in our DFT code, on PBE0-D3(BJ) structures, for the single steps that a search with the learned potential OrbMol-v2 found likeliest. Saddles have transition-state theory's rates, and bonds that break without one a ceiling, from rejoining at every collision. The rates are for 10 Pa of the vapour in 100 Pa of N2, and are forward ones alone, so less is lost where the products rejoin. Surfaces, chains and routes of several steps aren't counted, and can be far faster. Against 5 measured rates of silanes' and aluminium alkyls' eliminations at high pressure, the rates were off by a mean factor of 18.1 in ωB97M-V, 19.8 in PBE0-D3(BJ) and 86.0 in r²SCAN-D4. As free-energy barriers, in ωB97M-V, 8 differences between them of over 0.2 eV (0.68 on average) were 29% off, and 100% had the right sign. So ωB97M-V missed our pass mark (tenfold, with differences under 50% off and 85% right in sign). No transition metal's rate was checked, nor the slowing at low pressure. These rates aren't in the simulation.", "Ni(acac)2": {"fastest_at_400_°C": "Ni(acac)2 → Ni(acac)(CH3) + CH3C(O)CHCO", "doubts": ["Some of these results are doubtful; see the notes after them."], "log10 of a ceiling on the calculated channels' forward rate per second at 200, 300 and 400 °C": {"ωB97M-V": [-10.2, -6.0, -3.0], "PBE0-D3(BJ)": [-9.4, -5.3, -2.4], "r²SCAN-D4": [-10.0, -4.3, -0.3], "ωB97M(2)": [-12.4, -6.2, -1.9], "CCSD(T)": [-10.5, -4.7, -0.6]}, "notes_on_the_results": {"doubts": ["The fastest channel, Ni(acac)2 → Ni(acac)(CH3) + CH3C(O)CHCO, needs a change of spin, so its real rate may be lower by many powers of ten.", "ωB97M-V's barrier of Ni(acac)2 → Ni(acac)(CH3) + CH3C(O)CHCO is 31 kJ/mol above CCSD(T)'s 192 (both electronic), so the main value is unsure."]}}, "AlH3(N(CH3)3)": {"fastest_at_400_°C": "AlH3(N(CH3)3) → AlH3 + N(CH3)3", "log10 of a ceiling on the calculated channels' forward rate per second at 200, 300 and 400 °C": {"ωB97M-V": [2.3, 4.2, 5.3], "PBE0-D3(BJ)": [2.3, 4.2, 5.3], "r²SCAN-D4": [2.0, 4.1, 5.2], "ωB97M(2)": [2.2, 4.2, 5.3], "CCSD(T)": [2.1, 4.1, 5.3]}}}}, "simulated_growth": {"about": "Simulated every 25 °C. Growth is the metal's atoms a nm² in the last cycle, and counts from 0.15. It's unlimited, as in chemical vapour deposition, if it's over 30 or if a dose of the precursor by itself still deposits over a quarter as much after 200 to 1,900 s of it, on the shared steps, which lack any traps or routes that this cycle's add. That deposit may then still be changing, by tenfold or more. What one reactant deposits otherwise is named at about that share, and etching is a net loss of the metal. Such rates assume an endless supply of gas. Self-limited growth needn't be saturated, since the cycle may clear the residues that stop a reactant by itself. A window is where growth is self-limited, the metal's share of the deposit is within 9 at.% of the film's, the precursor doesn't go on depositing with its residues, and no foreign solid is named. One is named only if it's favoured at the end of every dose (in unlimited growth, of the precursor's), among the elements and the incomplete set of compounds, nearly all binary, that were calculated. The face also has to hold over one atom a nm² of each of its foreign elements, even if only in whole ligands, so a solid may be favoured within a window too. Of several, the one that gains most for each of its atoms is named, though another may be more stable. Where the cycles swing, and no solid passes that test in all of them, one that passes it in over half of them is named. All four functionals put every checked deposition from a halide, a carbonyl or RuO4 too far uphill, by about half of its enthalpy's mean size, so a lack of growth, or etching, may be false even where they agree.", "doubt": "As the precursor lands, a ligand already lets go of much of its hold on the metal, so its binding includes that, and its first barriers aren't those of the whole molecule. Whether a search finds such a form is partly chance, and can make similar precursors' binding differ by over 2 eV. The precursor's carbon has no sink in the model's main runs, so any that stays shuts the face, and limits the growth by assumption. A lack of deposition by the precursor alone, or a window's upper end, is therefore no sign that it's stable. In the other limit, if its carbon can also become graphite with no barrier, which may be too easy, the precursor alone still stops up to 650 °C in rev-vdW-DF2. Other residues, or fragments that don't reach bare C, can still shut the face, so that is no sign of stability either. At 125 to 150 °C in r²SCAN+rVV10; 75 °C in optB88-vdW the cycles don't settle, but swing, and their mean is given. Such swings need the model's uniform layer, and may not be real. Near or below the simulated amounts of O*, DFT's layers rebuild the face or react, so their saturation is unsure, and a real face may go on reacting.", "rev-vdW-DF2": {"outcomes": {"50 to 150 °C": "the cycles deposit an excess of the co-reactant's metal, with solid Al2O3 favoured; the co-reactant by itself, from the clean face, goes on depositing its own metal", "175 °C": "the cycles deposit an excess of the co-reactant's metal, off the film's composition, with solid Al2O3 favoured; the co-reactant by itself, from the clean face, goes on depositing its own metal", "200 °C": "the cycles deposit an excess of the co-reactant's metal, with solid Al2O3 favoured; the co-reactant by itself, from the clean face, goes on depositing its own metal", "225 to 300 °C": "the cycles deposit an excess of the co-reactant's metal, with solid Al2O3 favoured", "325 to 625 °C": "the cycles deposit an excess of the co-reactant's metal, with solid Al2O3 favoured; the co-reactant by itself, from the clean face, goes on depositing its own metal", "650 °C": "the cycles deposit an excess of the co-reactant's metal, off the film's composition, with solid Al2O3 favoured; the co-reactant by itself, from the clean face, goes on depositing its own metal"}, "°C": [100, 150, 200, 250, 300, 350, 400], "Ni in a cycle": [0.0061, 0.014, 0, 0, 0, 0, 0], "Al in a cycle": [640, 20000, 320000, 2100000, 7400000, 11000000, 11000000], "Ni from the precursor alone, with no sink for its carbon": [-0.024, 0, 0, 0, 0, 0, 0], "Ni from the precursor alone, if its residues can form solids, and its carbon graphite, with no barrier": [-0.024, 0, 0, 0, 0, 0, 0], "atoms from AlH3(N(CH3)3) alone, in one dose after a long exposure of the clean face": [640, 20000, 70000, 0, 0.012, 58000, 310000], "still_changing_in_the_last_cycle": "75 and 175 °C", "C left in broken ligands by its first dose": [11, 10, 10, 9.8, 9.5, 9.0, 8.5]}, "r²SCAN+rVV10": {"outcomes": {"50 to 75 °C": "no growth of NiAl, with solid Al2O3 favoured", "100 to 125 °C": "the cycles deposit an excess of the co-reactant's metal, with solid Al2O3 favoured; the co-reactant by itself, from the clean face, goes on depositing its own metal", "150 °C": "the cycles deposit an excess of the co-reactant's metal, off the film's composition, with solid Al2O3 favoured; the co-reactant by itself, from the clean face, goes on depositing its own metal", "175 to 250 °C": "the cycles deposit an excess of the co-reactant's metal, with solid Al2O3 favoured; the co-reactant by itself, from the clean face, goes on depositing its own metal", "275 to 300 °C": "the cycles deposit an excess of the co-reactant's metal, with solid Al2O3 favoured", "325 to 525 °C": "the cycles deposit an excess of the co-reactant's metal, with solid Al2O3 favoured; the co-reactant by itself, from the clean face, goes on depositing its own metal", "550 to 650 °C": "the cycles deposit an excess of the co-reactant's metal, off the film's composition, with solid Al2O3 favoured; the co-reactant by itself, from the clean face, goes on depositing its own metal"}, "°C": [100, 150, 200, 250, 300, 350, 400], "Ni in a cycle": [0.024, 0.45, 0.021, 0, 0, 0, 0.0059], "Al in a cycle": [1.3, 47, 1400, 23000, 230000, 1600000, 7200000], "Ni from the precursor alone, with no sink for its carbon": [0, 0, 0, 0, 0, 0, 0], "Ni from the precursor alone, if its residues can form solids, and its carbon graphite, with no barrier": [0, 0, 0, 0, 0, 0, 0], "atoms from AlH3(N(CH3)3) alone, in one dose after a long exposure of the clean face": [0.88, 48, 1300, 6300, 0, 3400, 20000], "still_changing_in_the_last_cycle": "75, 175 to 225 and 450 °C", "where_the_layer_swings_from_cycle_to_cycle_so_that_the_last_ones'_mean_is_given": "125 to 150 °C", "C left in broken ligands by its first dose": [12, 12, 10, 9.0, 8.8, 8.6, 8.3], "at_75_°C_where_the_cycles_give_no_growth": {"left_on_each_nm2": {"H*": 6.8, "Al*": 5.7, "AlH3(N(CH3)3)*": 3.7, "O*": 2.6}, "most_limiting_step": "None was confirmed. Making Ni(acac)2* → Ni(acac)* + acac* ten times faster both ways raises the growth a few cycles later from 0.0021 to 0.0078, the most of 19 tried that pile up no residue, but that gain fades. Over the last 20 of 200 more cycles the mean growth is 0.00014 with that haste, and 0.0004 without. No other step was followed so long."}}, "optB88-vdW": {"outcomes": {"50 °C": "the cycles deposit an excess of the co-reactant's metal, with solid Al2O3 favoured; the co-reactant by itself, from the clean face, goes on depositing its own metal", "75 °C": "the cycles deposit an excess of the co-reactant's metal, off the film's composition, with solid Al2O3 favoured; the co-reactant by itself, from the clean face, goes on depositing its own metal", "100 to 125 °C": "the cycles deposit an excess of the co-reactant's metal, with solid Al2O3 favoured; the co-reactant by itself, from the clean face, goes on depositing its own metal", "150 °C": "the cycles deposit an excess of the co-reactant's metal, off the film's composition, with solid Al2O3 favoured; the co-reactant by itself, from the clean face, goes on depositing its own metal", "175 to 200 °C": "the cycles deposit an excess of the co-reactant's metal, with solid Al2O3 favoured; the co-reactant by itself, from the clean face, goes on depositing its own metal", "225 to 275 °C": "the cycles deposit an excess of the co-reactant's metal, with solid Al2O3 favoured", "300 to 650 °C": "the cycles deposit an excess of the co-reactant's metal, with solid Al2O3 favoured; the co-reactant by itself, from the clean face, goes on depositing its own metal"}, "°C": [100, 150, 200, 250, 300, 350, 400], "Ni in a cycle": [0.0065, 1.2, 0.0073, 0, 0, 0, 0], "Al in a cycle": [1200, 25000, 110000, 520000, 2300000, 6700000, 10000000], "Ni from the precursor alone, with no sink for its carbon": [0, 0, 0, 0, 0, 0, 0], "Ni from the precursor alone, if its residues can form solids, and its carbon graphite, with no barrier": [0, 0, 0, 0, 0, 0, 0], "atoms from AlH3(N(CH3)3) alone, in one dose after a long exposure of the clean face": [1200, 29000, 230000, 0, 14000, 30000, 150000], "still_changing_in_the_last_cycle": "100 to 225 °C", "where_the_layer_swings_from_cycle_to_cycle_so_that_the_last_ones'_mean_is_given": "75 °C", "C left in broken ligands by its first dose": [11, 11, 6.9, 6.0, 5.9, 5.4, 5.6]}, "RPBE": {"outcomes": {"50 to 600 °C": "the cycles deposit an excess of the co-reactant's metal, with solid Al2O3 favoured; the co-reactant by itself, from the clean face, goes on depositing its own metal", "625 to 650 °C": "the cycles deposit an excess of the co-reactant's metal, off the film's composition, with solid Al2O3 favoured; the co-reactant by itself, from the clean face, goes on depositing its own metal"}, "°C": [100, 150, 200, 250, 300, 350, 400], "Ni in a cycle": [0, 0, 0, 0, 0, 0, 0], "Al in a cycle": [830, 8100, 70000, 370000, 1000000, 2200000, 3700000], "Ni from the precursor alone, with no sink for its carbon": [0, 0, 0, 0, 0, 0, 0], "Ni from the precursor alone, if its residues can form solids, and its carbon graphite, with no barrier": [0, 0, 0, 0, 0, 0, 0], "atoms from AlH3(N(CH3)3) alone, in one dose after a long exposure of the clean face": [830, 8100, 70000, 370000, 1000000, 2200000, 3700000], "C left in broken ligands by its first dose": [11, 6.4, 4.5, 3.1, 3.3, 2.4, 0.92]}, "rev-vdW-DF2, if every adsorbate crowds every other": {"50 to 75 °C": "no growth of NiAl, with solid C favoured; the co-reactant by itself, from the clean face, goes on depositing its own metal", "100 to 125 °C": "no growth of NiAl, with solid Al2O3 favoured; the co-reactant by itself, from the clean face, goes on depositing its own metal", "150 to 200 °C": "no growth of NiAl, with solid C favoured; the co-reactant by itself, from the clean face, goes on depositing its own metal", "225 to 650 °C": "no growth of NiAl, with solid Al2O3 favoured; the co-reactant by itself, from the clean face, goes on depositing its own metal"}}, "one_simulated_cycle": {"about": "Cycle 100 of rev-vdW-DF2's simulation at 175 °C, on each nm². Only the largest amounts are given.", "doses": [{"dose": "Ni(acac)2", "gases_given_off_less_taken_up": {"H2(g)": 1.2, "Ni(acac)2(g)": -0.57, "N(CH3)3(g)": 0.014}, "left_after_its_purge": {"Al*": 12, "O*": 11, "AlH*": 3.0, "AlH(acac)*": 0.99, "H*": 0.7, "CHCCHCC*": 0.38}, "change_in_solids": {"NiAl3(s)": 0.52, "Al(s)": 0.42}}, {"dose": "AlH3(N(CH3)3)", "gases_given_off_less_taken_up": {"H2(g)": 130000, "AlH3(N(CH3)3)(g)": -88000, "N(CH3)3(g)": 88000, "AlH2(acac)(g)": 1.1, "CH2CCHCCH(g)": 0.01}, "left_after_its_purge": {"Al*": 12, "O*": 11, "AlH*": 6.1, "H*": 0.88, "CHCCHCC*": 0.35, "Al(N(CH3)3)*": 0.11}, "change_in_solids": {"Al(s)": 88000}}], "atoms_still_piling_up_in_each_cycle": {"O": 0.017}}, "simulated_window_up_to_400_°C": {"rev-vdW-DF2": "none", "r²SCAN+rVV10": "none", "optB88-vdW": "none", "RPBE": "none", "agreement": "No functional has one.", "rev-vdW-DF2, if every adsorbate crowds every other": "none"}}